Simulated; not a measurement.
{"formula": "C2H2BClF3N", "space_group": "P-1", "property": "spin–orbit splittings at the band edges", "method": {"name": "r²SCAN with spin–orbit coupling", "program": "dft", "known_error": "In our tests on 11 semiconductors with no atom heavier than tellurium, r²SCAN's split-off energies were typically 5% under the measured ones (in Carrier and Wei, arXiv:cond-mat/0403409), while its gaps are usually too narrow, and its spin splittings have had only one test against measurement (Sakano et al., arXiv:1205.3005)."}, "notes": ["The bands, and so the gap, were made self-consistent with spin–orbit coupling, with no atom moved.", "The crystal has an inversion, which with time reversal keeps every level twofold, so no band's spins are split.", "Coordinates of k are in the reciprocal axes of the conventional cell.", "The remaining notes are on the crystal's structure and ground state.", "In a crystal of molecules, the gap in r²SCAN+rVV10 was typically 35 to 45% narrower than by G₀W₀ in our tests."], "values": {"r²SCAN_gap_without_the_coupling_eV": 5.05, "r²SCAN_gap_with_the_coupling_eV": 5.05, "valence_top_at": "zone-boundary point k = (0, 0.5, 0)", "conduction_bottom_at": "near k = (0.08, 0.25, 0.17)", "valence_spin_splitting_meV": 0, "valence_spin_splitting_coefficient_α_eV_Å": 0, "conduction_spin_splitting_meV": 0, "conduction_spin_splitting_coefficient_α_eV_Å": 0}, "structure": {"cell": {"a": 7.341, "b": 7.365, "c": 9.03, "alpha": 104.08, "beta": 90.4, "gamma": 90.66}, "sites": [["C", "2i", 0.139, 0.2342, 0.4724], ["C", "2i", 0.1874, 0.7604, 0.9449], ["C", "2i", 0.3058, 0.2123, 0.5508], ["C", "2i", 0.3569, 0.7357, 0.8637], ["H", "2i", 0.0408, 0.3059, 0.5562], ["H", "2i", 0.086, 0.0973, 0.4115], ["H", "2i", 0.4333, 0.6244, 0.8952], ["H", "2i", 0.4351, 0.8665, 0.8919], ["B", "2i", 0.1256, 0.2056, 0.8869], ["B", "2i", 0.3837, 0.8009, 0.2813], ["N", "2i", 0.0533, 0.78, 0.0101], ["N", "2i", 0.4383, 0.1966, 0.6133], ["Cl", "2i", 0.1833, 0.3698, 0.3377], ["Cl", "2i", 0.3133, 0.6739, 0.6634], ["F", "2i", 0.0944, 0.0559, 0.7629], ["F", "2i", 0.139, 0.3723, 0.8441], ["F", "2i", 0.2358, 0.8109, 0.3755], ["F", "2i", 0.27, 0.1755, 0.9745], ["F", "2i", 0.3895, 0.6346, 0.1715], ["F", "2i", 0.3975, 0.9551, 0.2213]], "relaxed_in": "r²SCAN+rVV10", "starting_structure": "a measured one from the Crystallography Open Database"}, "ground_state": {"method": "r²SCAN+rVV10", "program": "dft", "energy_above_hull_meV_per_atom": 206, "magnetic_order": "none"}, "notes_on_the_results": {"notes": ["Without the coupling, neither edge is a threefold level that lies clear of the other bands, so no split-off energy is given.", "The remaining notes are on the crystal's structure and ground state.", "Its volume ends 9% smaller than in the measured structure from which it began. The calculation leaves out thermal and zero-point expansion."]}, "run_times": {"this_property": ["r²SCAN single point, 2 runs (40 atoms): 12 s (3×3×3 k-mesh) and 20 s (90 k-points) on 16 vCPUs (Intel Xeon).", "r²SCAN single point with band energies, 2 runs (40 atoms, 3×3×3 k-mesh): 14 s (bands at 108 k-points) and 20 s (bands at 47 k-points) on 16 vCPUs.", "r²SCAN+SOC single point with band energies (40 atoms, 3×3×3 k-mesh, with a search for the band edges over many further k-points): 15 s on 16 vCPUs (AMD EPYC).", "Together these used 22 vCPU-minutes."]}}